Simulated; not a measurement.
{"formula": "BiScS3", "space_group": "P2_1/m", "property": "point defect", "of": {"defect": "Sn on Bi's site"}, "method": {"name": "HSE06 supercell at one k-point, with the atoms held where r²SCAN+rVV10 left them after a search in PBEsol, and corrected for its size", "program": "VASP 6.6.1, with our DFT code for the band gap and the permittivities, and pydefect 0.10.1 for the correction", "known_error": "Twenty donors' levels were 0.13 eV from measured ones on average, but the eight deeper than 0.1 eV were 0.3 off and the worst 1.2; it binds localised holes less deeply than our study in r²SCAN, by up to 2 eV in the widest gaps."}, "notes": ["Charges from +1 to −1 were calculated, in a supercell of 50 atoms whose images lie 10.0 Å apart. There, at one mean-value k-point, away from Γ, VASP relaxed nine defect structures with PBEsol, and then, with r²SCAN+rVV10, the best at each charge that the defect held. A relaxation stops, often at its first step in the second functional, once it is predicted to gain under 4 meV more in the first or 8 meV in the second, and that gain is counted. One that runs out of steps may have up to 50 meV left. The size correction (after Kumagai and Oba) uses a static permittivity of 13 to 47 by axis.", "Only the nearest neighbours are listed, so longer bonds may be left out.", "The remaining notes are on the crystal's structure and ground state.", "Without spin–orbit coupling, the gap in r²SCAN+rVV10 of a compound of Pb, Bi or Po can be far wider than the real one, as it is in PbTe and Bi₂Te₃.", "With spin–orbit coupling a gap in r²SCAN+rVV10 is usually too narrow, so it needn't be nearer the real one than the gap without."], "structure": {"cell": {"a": 6.365, "b": 3.831, "c": 10.6, "beta": 103.85}, "sites": [["Bi", "2e", 0.1316, 0.25, 0.1599], ["Sc", "2e", 0.2622, 0.25, 0.5174], ["S", "2e", 0.5184, 0.25, 0.3557], ["S", "2e", 0.7262, 0.25, 0.9698], ["S", "2e", 0.9536, 0.25, 0.6301]], "relaxed_in": "r²SCAN+rVV10", "starting_structure": "a calculated one from the Alexandria database"}, "values": {"host_band_gap_eV": 1.81, "stable_charges": [1, -1], "further_charges_may_be_stable": true, "transition_levels": [{"charges": "+1/-1", "above_valence_band_eV": 0.88, "below_conduction_band_eV": 0.94}]}, "ground_state": {"method": "r²SCAN+rVV10", "program": "our DFT code", "energy_above_hull_meV_per_atom": 50, "magnetic_order": "none"}, "notes_on_the_results": {"notes": ["VASP then ran HSE06 on four of the defect's structures and on the perfect cell, with the atoms held. Those are the states that were stable in r²SCAN or might become so, and the hybrid hasn't tested any other charge. The valence-band top is the perfect cell's highest level, moved by r²SCAN's step from its k-point to the true top, and the gap of 1.8 eV is HSE06's by our DFT code. These values leave out spin–orbit coupling, which narrows the ground state's gap by 0.29 eV.", "As the Fermi level rises through the gap, the defect's charge goes from +1 to −1. (+1/−1) lies 0.88 eV above the valence-band top and 0.94 eV below the conduction-band bottom. It takes more than one electron at once, but there the charge 0 lies 0.03 eV higher, so near that a negative U isn't shown.", "Counting from the valence-band top, the study from r²SCAN+rVV10's energies, in the same gap, has (+1/0) at 0.83 eV; (0/−1) at 0.87 eV. That study's energy at a charge of 0 isn't plain r²SCAN's, whose self-interaction tends to spread a carrier. The trapped hole's energy is taken from its orbital, as calculated in the same structure without that carrier.", "At a charge of −1, it has 6 S at 2.66 to 3.15 Å, where Bi had 6 S at 2.64 to 3.08 Å. At a charge of +1, it has 6 S at 2.51 to 2.79 Å, where Bi had 6 S at 2.64 to 3.08 Å.", "With self-interaction taken out, the study in r²SCAN traps a hole 0.87 eV from the valence-band top, at a charge of 0. Methods can differ by half an eV or more on such a carrier, even on one structure."]}, "run_times": {"this_property": ["Our DFT code, r²SCAN single point, 2 runs (10 atoms): 9 s (36 k-points) and 20 s (150 k-points) on 4 vCPUs (AMD EPYC).", "Our DFT code, r²SCAN single point with band energies (10 atoms, 36 k-points, bands at 101 k-points): 8 s on 16 vCPUs (AMD EPYC).", "Our DFT code, r²SCAN single point with band energies, 2 runs (10 atoms, 36 k-points): 10 s (bands at 24 k-points) and 13 s (bands at 10 k-points) on 4 vCPUs (AMD EPYC).", "Our DFT code, HSE06 single point with band energies (10 atoms, 60 k-points, bands at 1 k-point): 2.0 min on 16 vCPUs (AMD EPYC).", "Our DFT code, r²SCAN single point with band energies (10 atoms, 80 k-points, bands at 4 k-points): 11 s on 4 vCPUs (AMD EPYC).", "Our DFT code, r²SCAN DFPT Γ-point phonons, permittivity and Born charges with their ground state (10 atoms, 60 k-points, further k-points of its own for the field's response): 32 s on 16 vCPUs (AMD EPYC).", "pydefect, finite-size charge corrections, 17 runs: 2 to 4 s each on 4 vCPUs (AMD EPYC), summing to 50 s.", "Its runs, timed or not, include those on the perfect crystal, and the semilocal search for the defect's structures."]}}